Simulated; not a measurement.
{"material": "Ce(001) on La-ended La₂SiO₅(010) (X1 oxyorthosilicate structure)", "family": "metal films on ceramics with which they would react", "design": {"metal": "Ce(001)", "substrate": "La2SiO5(010):La"}, "interface": "Ce(001) on La-ended La₂SiO₅(010) (X1 oxyorthosilicate structure)", "metal_structure": "fcc", "model": "A clean film on a clean face, at 0 K. It is strained to a common cell with at least six of its atoms to a layer, and never to a smaller one or a multiple of that, even where the two lattices match, so it usually meets the face at many different sites. The work of adhesion is the work to part them, or twice the metal's surface energy if that is less. The contact angle follows from it by the Young–Dupré equation.", "method": "r²SCAN+rVV10 with PAW at 450 eV, in the DFT code. The learned potential PET-MAD searched for the face's reconstruction and the film's placing, and DFT relaxed the lowest that it found, with the ceramic's lower half held and the film's outer layers rigid. There is no dipole correction. Each material's crystal and surface energy, and an insulator's band edges, were calculated once beforehand, and aren't among this design's timed runs.", "check_against_measurements": {"summary": "This method failed its check. On 45 pairs that would react, changes in the work of adhesion were 1.3 J/m² from those of liquid drops, mostly read at second hand, where 0.45 was allowed and predicting none gives 0.94. Under half of the large changes had the right sign. The drops' works were divided by 0.78, for temperature. A real drop lies on the products of its reaction, while this film lies on the unreacted crystal. The angle was not scored, and the height and any barrier are unchecked.", "properties": {}}, "warnings": ["This face's ending names its highest atoms, or an ionic crystal's highest cation, which needn't make up its whole outer plane."], "work_of_adhesion_J_per_m2": 1.4, "work_to_part_J_per_m2": 1.4, "work_to_part_before_sides_relax_J_per_m2": 2.31, "work_to_part_by_PET_MAD_J_per_m2": 1.14, "given_back_as_sides_relax_J_per_m2": {"film": 0.45, "ceramic": 0.46}, "contact_angle_degrees": 92, "metal_surface_energy_J_per_m2": 1.46, "ceramic_surface_energy_mean_of_both_faces_J_per_m2": 1.41, "first_layer_above_highest_ceramic_atom_angstrom": 1.89, "first_layer_to_nearest_ceramic_atom": {"Ce–La": {"least_angstrom": 3.12, "mean_angstrom": 3.52, "film_atoms": 6, "film_atoms_near_the_least": 2, "near_means_within_angstrom": 0.35}, "Ce–O": {"least_angstrom": 2.26, "mean_angstrom": 2.9, "film_atoms": 6, "film_atoms_near_the_least": 4, "near_means_within_angstrom": 0.35}, "Ce–Si": {"least_angstrom": 3.81, "mean_angstrom": 5.3, "film_atoms": 6, "film_atoms_near_the_least": 1, "near_means_within_angstrom": 0.35}}, "in_the_top_angstrom_of_a_cell_of_the_bare_face": "2 La and 4 O", "area_angstrom2": 61.9, "film_principal_strains": [0.0059, -0.039], "angle_as_laid_between_film_shortest_in_plane_bond_and_face_shortest_repeat_degrees": 27.4, "k_mesh": [4, 3, 1], "electron_barrier_with_HSE06_edges_eV": 1.6, "ceramic_HSE06_gap_on_its_mesh_eV": 6.28, "barrier_range_over_the_middle_atoms_eV": 0.7, "barrier_definition": "The bulk's HSE06 conduction edge, lined up on the electrostatic potential at the slab's middle atoms, less the slab's r²SCAN+rVV10 Fermi level. The range is the span of those atoms' line-ups. That span is between single sites of a thin, relaxed slab, and isn't the mean's error. In 173 test designs the innermost atoms alone moved the mean by at most about 0.25 eV.", "bulk_HSE06_and_r2SCAN_edges_seconds_on_16_CPUs": 377, "crystals": ["La₂SiO₅ is indexed in P21/c, with a = 9.288 Å, b = 7.463 Å, c = 7.031 Å, β = 108.5°, as DFT relaxed it. It started from the Materials Project's entry mp-5152, which PET-MAD relaxed first."], "structure_relaxed_by_PET_MAD": {"cell_angstrom": [[7.031, 0.0, 0.0], [2.953, 8.806, 0.0], [0.0, 0.0, 34.973]], "elements": ["La", "O", "O", "La", "O", "O", "La", "O", "O", "La", "Si", "O", "O", "O", "O", "Si", "La", "O", "O", "La", "O", "O", "La", "O", "O", "La", "Si", "O", "O", "O", "O", "Si", "La", "O", "O", "La", "O", "O", "La", "O", "O", "La", "Si", "O", "O", "O", "O", "Si", "La", "O", "O", "La", "O", "O", "La", "O", "O", "La", "Si", "O", "O", "O", "O", "Si", "Ce", "Ce", "Ce", "Ce", "Ce", "Ce", "Ce", "Ce", "Ce", "Ce", "Ce", "Ce", "Ce", "Ce", "Ce", "Ce", "Ce", "Ce", "Ce", "Ce", "Ce", "Ce", "Ce", "Ce"], "positions_angstrom": [[3.248, 4.712, 19.873], [5.606, 5.465, 19.862], [0.982, 3.704, 20.122], [5.418, 7.779, 19.578], [4.159, 0.685, 18.925], [3.123, 7.118, 19.909], [8.938, 7.689, 17.964], [4.476, 3.29, 18.163], [2.08, 5.321, 17.904], [6.862, 4.336, 18.129], [4.428, 1.721, 17.702], [6.726, 6.886, 17.562], [4.314, 7.756, 17.282], [5.834, 1.261, 16.993], [3.287, 1.689, 16.508], [5.529, 7.002, 16.437], [3.062, 4.176, 16.091], [7.833, 3.334, 16.104], [5.244, 5.441, 16.065], [1.006, 0.957, 15.752], [9.246, 7.981, 15.177], [5.815, 7.916, 15.149], [4.499, 0.967, 14.323], [1.856, 5.446, 14.309], [4.356, 3.343, 14.234], [6.581, 4.305, 14.233], [9.072, 7.017, 13.882], [6.715, 1.797, 13.789], [2.146, 1.194, 13.542], [7.823, 7.584, 13.0], [3.289, 6.988, 12.827], [0.895, 1.774, 12.667], [3.38, 4.519, 12.341], [5.646, 5.406, 12.32], [8.11, 3.354, 12.268], [5.482, 7.832, 12.122], [4.041, 0.889, 11.376], [0.614, 0.857, 11.379], [9.002, 7.651, 10.564], [4.752, 3.325, 10.448], [2.148, 5.282, 10.501], [6.888, 4.609, 10.467], [4.402, 1.766, 10.079], [6.78, 7.083, 9.864], [4.339, 7.59, 10.015], [5.58, 0.983, 9.232], [3.207, 1.915, 8.947], [5.432, 7.104, 8.93], [3.194, 4.381, 8.369], [7.787, 3.578, 8.479], [5.388, 5.584, 8.367], [0.941, 1.282, 8.968], [2.572, 6.842, 8.183], [5.32, 8.224, 7.728], [4.588, 0.858, 6.802], [2.102, 5.086, 6.354], [4.977, 3.192, 6.811], [6.723, 4.484, 6.644], [2.289, 6.706, 6.583], [7.289, 0.803, 6.786], [2.617, 0.568, 5.5], [7.977, 7.459, 6.141], [3.69, 7.233, 5.8], [4.414, 8.622, 6.276], [13.67, 13.108, 23.168], [11.176, 10.944, 21.717], [14.705, 10.064, 21.558], [15.307, 17.206, 23.022], [12.114, 16.477, 21.893], [16.782, 13.898, 21.788], [15.969, 11.99, 24.632], [13.028, 10.775, 24.515], [10.171, 9.427, 24.785], [17.79, 16.652, 24.23], [14.559, 15.131, 24.805], [11.178, 13.75, 24.116], [13.79, 12.947, 27.162], [10.954, 11.479, 27.162], [15.149, 10.011, 27.162], [15.266, 17.35, 27.162], [12.43, 15.882, 27.162], [16.625, 14.414, 27.162], [15.887, 12.213, 29.473], [13.051, 10.745, 29.473], [10.215, 9.278, 29.473], [17.364, 16.616, 29.473], [14.528, 15.148, 29.473], [11.692, 13.681, 29.473]]}, "structure_relaxed_by_DFT": {"cell_angstrom": [[7.031, 0.0, 0.0], [2.953, 8.806, 0.0], [0.0, 0.0, 34.973]], "elements": ["La", "O", "O", "La", "O", "O", "La", "O", "O", "La", "Si", "O", "O", "O", "O", "Si", "La", "O", "O", "La", "O", "O", "La", "O", "O", "La", "Si", "O", "O", "O", "O", "Si", "La", "O", "O", "La", "O", "O", "La", "O", "O", "La", "Si", "O", "O", "O", "O", "Si", "La", "O", "O", "La", "O", "O", "La", "O", "O", "La", "Si", "O", "O", "O", "O", "Si", "Ce", "Ce", "Ce", "Ce", "Ce", "Ce", "Ce", "Ce", "Ce", "Ce", "Ce", "Ce", "Ce", "Ce", "Ce", "Ce", "Ce", "Ce", "Ce", "Ce", "Ce", "Ce", "Ce", "Ce"], "positions_angstrom": [[3.33, 4.747, 19.837], [5.672, 5.578, 19.808], [0.964, 3.874, 20.149], [5.359, 7.927, 19.491], [4.275, 0.701, 18.855], [3.09, 7.093, 19.889], [8.939, 7.703, 17.957], [4.545, 3.306, 18.076], [2.114, 5.328, 17.885], [6.882, 4.387, 18.126], [4.448, 1.74, 17.621], [6.752, 6.915, 17.457], [4.309, 7.75, 17.204], [5.751, 1.235, 16.763], [3.226, 1.71, 16.51], [5.537, 7.011, 16.361], [3.058, 4.195, 16.081], [7.824, 3.356, 16.07], [5.238, 5.447, 15.999], [0.99, 0.965, 15.747], [9.246, 7.969, 15.123], [5.802, 7.921, 15.057], [4.507, 0.95, 14.375], [1.854, 5.432, 14.258], [4.336, 3.344, 14.205], [6.577, 4.292, 14.246], [9.068, 7.006, 13.838], [6.704, 1.798, 13.768], [2.146, 1.186, 13.525], [7.826, 7.571, 12.935], [3.282, 6.978, 12.768], [0.895, 1.774, 12.667], [3.38, 4.519, 12.341], [5.646, 5.406, 12.32], [8.11, 3.354, 12.268], [5.482, 7.832, 12.122], [4.041, 0.889, 11.376], [0.614, 0.857, 11.379], [9.002, 7.651, 10.564], [4.752, 3.325, 10.448], [2.148, 5.282, 10.501], [6.888, 4.609, 10.467], [4.402, 1.766, 10.079], [6.78, 7.083, 9.864], [4.339, 7.59, 10.015], [5.58, 0.983, 9.232], [3.207, 1.915, 8.947], [5.432, 7.104, 8.93], [3.194, 4.381, 8.369], [7.787, 3.578, 8.479], [5.388, 5.584, 8.367], [0.941, 1.282, 8.968], [2.572, 6.842, 8.183], [5.32, 8.224, 7.728], [4.588, 0.858, 6.802], [2.102, 5.086, 6.354], [4.977, 3.192, 6.811], [6.723, 4.484, 6.644], [2.289, 6.706, 6.583], [7.289, 0.803, 6.786], [2.617, 0.568, 5.5], [7.977, 7.459, 6.141], [3.69, 7.233, 5.8], [4.414, 8.622, 6.276], [13.732, 12.882, 23.009], [11.251, 10.977, 21.607], [14.71, 9.943, 21.377], [15.658, 17.49, 22.5], [12.69, 16.642, 22.004], [16.853, 14.144, 21.718], [16.212, 11.745, 24.386], [13.077, 10.837, 24.778], [10.329, 9.164, 24.485], [17.496, 16.745, 24.625], [14.683, 14.893, 24.628], [11.322, 13.73, 23.999], [13.964, 12.892, 26.948], [11.128, 11.424, 26.948], [15.324, 9.957, 26.948], [15.441, 17.295, 26.948], [12.605, 15.828, 26.948], [16.8, 14.36, 26.948], [16.062, 12.158, 29.258], [13.226, 10.691, 29.258], [10.39, 9.223, 29.258], [17.538, 16.561, 29.258], [14.702, 15.094, 29.258], [11.866, 13.626, 29.258]]}, "notes_on_the_results": {"warnings": ["The ceramic's top, from which the height is taken, is at its highest O, and 0.38 Å above the bare face's. Of the atoms in its outer 1 Å, 2 of 4 O have risen by 0.16 to 0.39 Å. The rest have kept their heights within 0.1 Å.", "By PET-MAD's energies of known phases, these two would react, by 0.30 eV an atom. This is their contact before any new phase has grown."]}, "run_times": ["search of a film's placings with PET-MAD (88 atoms): 101 s on 16 vCPUs (AMD EPYC).", "r²SCAN+rVV10 relaxation of a slab, 8 runs (24 to 88 atoms): 1,351 to 5,083 s each on 16 vCPUs (AMD EPYC, Intel Xeon).", "r²SCAN+rVV10 relaxation of a slab, 2 runs (64 atoms): 71 to 367 s each on 16 vCPUs (Intel Xeon).", "r²SCAN+rVV10 levels of a slab (88 atoms): 4,012 s on 16 vCPUs (Intel Xeon)."]}